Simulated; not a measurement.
{"formula": "(H3O)VF6", "space_group": "P-1", "property": "band gap", "method": {"name": "HSE06, without phonons or spin–orbit coupling, but for the values that name the coupling", "program": "dft", "known_error": "In our tests on crystals of molecules or rare-gas atoms, HSE06's gap was 2 to 4.6 eV narrower than our G₀W₀'s and 3.8 narrower than one measured band gap, though 0.3 above one edge of absorption."}, "notes": ["HSE06's band edges were sought on its k-mesh, at points where the ground state's bands lie at or near their edges, and where its own levels pointed to a narrower gap. So a place that symmetry doesn't fix is usually taken from those bands, and is only rough.", "Coordinates of k are in the reciprocal axes of the conventional cell."], "caution": "The crystal's structure or ground state is in some doubt; see the notes after the results.", "structure": {"cell": {"a": 4.709, "b": 6.389, "c": 7.386, "alpha": 87.65, "beta": 86.43, "gamma": 78.79}, "sites": [["V", "2i", 0.0208, 0.2418, 0.2417], ["O", "2i", 0.4818, 0.2637, 0.7445], ["H", "2i", 0.3743, 0.6406, 0.2619], ["H", "2i", 0.4232, 0.2289, 0.8732], ["H", "2i", 0.4401, 0.8686, 0.3233], ["F", "2i", 0.0787, 1.0022, 0.799], ["F", "2i", 0.2494, 0.6955, 0.5871], ["F", "2i", 0.1993, 0.6263, 0.9265], ["F", "2i", 0.1533, 0.48, 0.2857], ["F", "2i", 0.3211, 0.1808, 0.0714], ["F", "2i", 0.2715, 0.0952, 0.4008]], "relaxed_in": "r²SCAN+rVV10", "starting_structure": "a guess, made by putting other elements into another crystal's structure, and relaxing or resizing it with learned potentials"}, "values": {"band_gap_eV": 5.03, "gap_type": "indirect, but nearly direct", "valence_top_at": "near k = (0.05, 0.19, −0.14)", "conduction_bottom_at": "zone-boundary point k = (0.5, 0.5, 0.5)", "least_direct_gap_eV": 5.04, "least_direct_gap_at": "near k = (0, 0.17, −0.07)", "band_gap_with_spin_orbit_eV": 5.03}, "ground_state": {"method": "r²SCAN+rVV10", "program": "dft", "energy_above_hull_meV_per_atom": 0, "band_gap_eV": 3.54, "magnetic_order": "none"}, "notes_on_the_results": {"notes": ["Spin–orbit coupling doesn't change the gap in r²SCAN on this structure, and so is taken not to change HSE06's.", "The remaining notes are on the crystal's structure and ground state.", "The crystal's relaxation moved far from the starting structure."]}, "run_times": {"this_property": ["HSE06 single point with band energies (22 atoms, 24 k-points, bands at 10 k-points): 17 s on 16 vCPUs (Intel Xeon).", "r²SCAN single point (22 atoms, 40 k-points): 14 s on 4 vCPUs (Intel Xeon).", "r²SCAN single point (22 atoms, 192 k-points): 15 s on 16 vCPUs (Intel Xeon).", "r²SCAN single point with band energies, 2 runs (22 atoms, 40 k-points): 11 s (bands at 186 k-points) and 14 s (bands at 100 k-points) on 16 vCPUs (Intel Xeon).", "r²SCAN+SOC single point with band energies (22 atoms, 40 k-points, with a search for the band edges over many further k-points): 17 s on 16 vCPUs (Intel Xeon).", "Together these used 21 vCPU-minutes.", "Of these, the runs added for a study of the band edges with spin–orbit coupling (methods run: r²SCAN, r²SCAN+SOC) used 16 vCPU-minutes.", "A calculation may also rest on runs that weren't added for it."]}}